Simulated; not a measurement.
{"formula": "Co2RhIr3", "space_group": "R-3m", "property": "orbital make-up of the electronic states", "method": {"name": "r²SCAN, with Löwdin's projections of the states", "program": "our DFT code", "known_error": "In our tests on 61 crystals, our DFT code and VASP agreed within 0.05 eV on a centre and 1 point on a share nine times in ten, but another choice of orbitals often changes a share by 10 to 60% of itself, and typically moves a centre by 0.1 eV, or by 0.3 for an early metal's d and 0.7 for a metal's p."}, "notes": ["Our DFT code projects the states on free atoms' orbitals, made orthogonal by Löwdin's method, and our own script averages over energy, so counts and shares are approximate.", "A shell's centre is the mean energy of the middle 80% of its filled states, over all its element's atoms, and its marks are the means around their 10% and 90% points. Its count includes its share of the bonds, so a formally empty shell has one too.", "Energies are from the Fermi level, and states are counted down to −12 eV. A shell may have gaps between its marks, so its centre is a mean and needn't be a level. Weight in a distant band can pull a mark far out, and the centre too.", "Densities of states are of both spins, and are converged to about 5%, except beside narrow peaks and in dips. Those at the Fermi level are averaged over about 0.1 eV, so beside a steep edge they take in its tail.", "The rest of the states lies in shells that aren't named, such as most elements' outer s, or in no orbital, as between the atoms. Most metals' empty p shells aren't projected on, so their neighbours' counts and shares take in part of that weight.", "These states are calculated without spin–orbit coupling, which would split Ir 5d.", "The remaining notes are on the crystal's structure and ground state.", "r²SCAN puts the magnetic metals Cr, Fe and Co too low in energy beside many of their compounds, so one that has been made can seem unstable, most of all where that element is among its competing phases.", "r²SCAN can give a metal moments that are too large, or that the real one lacks, and can choose the wrong order."], "structure": {"cell": {"a": 5.36, "c": 19.163}, "sites": [["Co", "3a", 0, 0, 0], ["Co", "9e", 0.5, 0, 0], ["Rh", "6c", 0, 0, 0.2253], ["Ir", "18h", 0.1662, 0.8338, 0.1079]], "relaxed_in": "r²SCAN", "starting_structure": "a calculated one from the Alexandria database"}, "values": {"filled_shells": {"Co 3d": {"electrons_per_atom": 7.6, "centre_eV": -2.97, "lower_mark_eV": -5.1, "upper_mark_eV": -0.8}, "Rh 4d": {"electrons_per_atom": 8.2, "centre_eV": -3.37, "lower_mark_eV": -6.3, "upper_mark_eV": -0.8}, "Ir 5d": {"electrons_per_atom": 7.9, "centre_eV": -3.77, "lower_mark_eV": -6.5, "upper_mark_eV": -0.9}}, "states_at_the_fermi_level_per_eV_per_atom": 1.09, "mean_states_per_eV_per_atom_in_ranges_from_the_fermi_level": {"−1.5 to 0 eV": 1.05, "−0.3 to 0 eV": 1.08, "0 to 0.3 eV": 1.11, "0 to 1.5 eV": 1.11}, "shares_at_the_fermi_level_percent": {"Ir 5d": 49, "Co 3d": 30, "Rh 4d": 16, "the rest": 6}, "states_at_the_fermi_level_per_eV_per_atom_of_its_element": {"Co 3d": 0.98, "Rh 4d": 1.02, "Ir 5d": 1.05}}, "ground_state": {"method": "r²SCAN", "program": "our DFT code", "energy_above_hull_meV_per_atom": 60, "magnetic_order": "antiferromagnetic"}, "notes_on_the_results": {"notes": ["Within 1.5 eV of the Fermi level the density of states, per eV and atom and averaged over about 0.1 eV, is highest (1.50) at +0.95 eV. Within 1.5 eV of the Fermi level it is lowest (0.41) at the upper end of that range."]}, "run_times": {"this_property": ["Our DFT code, r²SCAN single point with density of states (24 atoms, 8×8×8 k-mesh, 14×14×14 k-mesh for the density of states, spin-polarised): 4.6 min on 16 vCPUs (Intel Xeon)."]}}